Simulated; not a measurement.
{"formula": "Zn2SiO4", "space_group": "Pnma", "property": "infrared spectrum", "method": {"name": "r²SCAN, from the harmonic vibrations at Γ and the Born charges", "program": "dft", "known_error": "In our tests of r²SCAN on 200 measured infrared and Raman lines of 41 crystals, half of the frequencies were within 1.6% and nine in ten within 7%, soft ones worst, but no intensity was compared with a measurement."}, "notes": ["By symmetry, the optical modes are 12Ag + 9B1g + 12B2g + 9B3g, seen in Raman spectra alone; 11B1u + 8B2u + 11B3u, seen in infrared spectra alone; and 9Au, seen in neither.", "The lines are at their harmonic, transverse frequencies. Stability away from Γ wasn't calculated. Only some are described one by one, mostly the strongest. Intensities are areas, averaged over directions and for a mole of the formula as it's written. A relative one has the largest as 100, and is null where symmetry forbids the line. Brackets give the direction of the field that is absorbed. Only the main shares of the kinetic energy are given. A line with no motion named may still stretch bonds.", "The remaining notes are on the crystal's structure and ground state.", "The measured crystal that matches it was made under high pressure, and may be only metastable at normal pressure.", "A real form can lie above another if it is made at high pressure or temperature. DFT can also misrank two forms, as r²SCAN puts rutile above anatase, and hcp Co above bcc.", "The gap in r²SCAN is typically 20 to 30% too narrow, by our tests."], "caution": "The crystal's structure or ground state is in some doubt; see the notes after the results.", "values": {"infrared_active_lines": 30, "strongest_line_cm-1": 895, "its_intensity_km_per_mol": 777, "total_intensity_km_per_mol": 3950, "highest_polar_longitudinal_frequency_cm-1": 1031, "lines": [{"frequency_cm-1": 68, "symmetry": "Ag", "relative_intensity": null, "raman_active": true, "kinetic_energy": "Zn 68%, O 24%"}, {"frequency_cm-1": 345, "symmetry": "B3u (∥ a)", "relative_intensity": 21, "raman_active": false, "kinetic_energy": "O 56%, Zn 25%, Si 19%", "motion": "stretches Zn–O"}, {"frequency_cm-1": 564, "symmetry": "B1u (∥ c)", "relative_intensity": 28, "raman_active": false, "kinetic_energy": "O 84%", "motion": "bends SiO₄ groups"}, {"frequency_cm-1": 571, "symmetry": "B3u (∥ a)", "relative_intensity": 21, "raman_active": false, "kinetic_energy": "O 81%, Si 19%", "motion": "bends SiO₄ groups"}, {"frequency_cm-1": 584, "symmetry": "B2u (∥ b)", "relative_intensity": 54, "raman_active": false, "kinetic_energy": "O 79%, Si 16%", "motion": "bends SiO₄ groups"}, {"frequency_cm-1": 895, "symmetry": "B1u (∥ c)", "relative_intensity": 100, "raman_active": false, "kinetic_energy": "O 60%, Si 40%", "motion": "stretches Si–O antisymmetrically"}, {"frequency_cm-1": 904, "symmetry": "B2u (∥ b)", "relative_intensity": 74, "raman_active": false, "kinetic_energy": "O 60%, Si 40%", "motion": "stretches Si–O antisymmetrically"}, {"frequency_cm-1": 912, "symmetry": "B3u (∥ a)", "relative_intensity": 31, "raman_active": false, "kinetic_energy": "O 61%, Si 39%", "motion": "stretches Si–O antisymmetrically"}, {"frequency_cm-1": 943, "symmetry": "B3u (∥ a)", "relative_intensity": 74, "raman_active": false, "kinetic_energy": "O 59%, Si 41%", "motion": "stretches Si–O antisymmetrically"}, {"frequency_cm-1": 1026, "symmetry": "B1u (∥ c)", "relative_intensity": 2, "raman_active": false, "kinetic_energy": "O 58%, Si 42%", "motion": "stretches Si–O antisymmetrically"}], "all_absorbing_lines_cm-1": [106, 132, 153, 169, 204, 217, 221, 232, 248, 250, 265, 345, 354, 366, 383, 389, 466, 466, 501, 547, 564, 571, 584, 857, 858, 895, 904, 912, 943, 1026], "their_relative_intensities": [1, 1, 1, 6, 4, 5, 4, 1, 9, 16, 7, 21, 8, 11, 16, 1, 5, 4, 1, 3, 28, 21, 54, 0, 2, 100, 74, 31, 74, 2]}, "structure": {"cell": {"a": 10.277, "b": 6.659, "c": 5.064}, "sites": [["Zn", "8d", 0.156, 0.0004, 0.1757], ["Si", "4c", 0.4079, 0.25, 0.1768], ["O", "4c", 0.0607, 0.25, 0.2384], ["O", "4c", 0.3877, 0.25, 0.8568], ["O", "8d", 0.1628, 0.5498, 0.7951]], "relaxed_in": "r²SCAN", "starting_structure": "a measured one from the Crystallography Open Database"}, "ground_state": {"method": "r²SCAN", "program": "dft", "energy_above_hull_meV_per_atom": 14, "magnetic_order": "none"}, "notes_on_the_results": {"notes": ["The Born charges, as means over directions and each element's atoms, are 2.10 for Zn, 3.03 for Si and −1.81 for O.", "The remaining notes are on the crystal's structure and ground state.", "The crystal lies 14 meV per atom above another structure of this formula, a measured one (COD 9007627) in space group R-3."]}, "run_times": {"this_property": ["r²SCAN DFPT Γ-point phonons, permittivity and Born charges with their ground state (28 atoms, 36 k-points, 144-point k-mesh for the field's response in a reduced basis): 1.9 min on one H100 GPU."]}}